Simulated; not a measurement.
{"formula": "Sc6Co2Rh", "space_group": "Immm", "property": "Bader charges", "method": {"name": "r²SCAN, with Bader's analysis of the density", "program": "our DFT code", "known_error": "In our tests on over 100 crystals, our DFT code's and VASP's mean charges of an element differed by 0.01 e in the median, and by about 0.3 e at most, in perchlorates, where our DFT code's match a calculation with all the electrons."}, "notes": ["Sites are numbered by element in the order of the structure's list, and are given only where an element's atoms differ by 0.05 e or more.", "A Bader charge is not an oxidation state: in a salt it's usually smaller, and in an alloy it also counts how the atoms share the space.", "Our own script averages the atoms' charges, and gives any maximum of the density on a bond between two like atoms of a non-metal or metalloid to those atoms.", "The remaining notes are on the crystal's structure and ground state.", "r²SCAN puts the magnetic metals Cr, Fe and Co too low in energy beside many of their compounds, so one that has been made can seem unstable, most of all where that element is among its competing phases.", "r²SCAN can give a metal moments that are too large, or that the real one lacks, and can choose the wrong order."], "caution": "Some of these results are doubtful; see the notes after them.", "values": {"mean_charges_e": null}, "structure": {"cell": {"a": 8.623, "b": 8.91, "c": 8.791}, "sites": [["Sc", "8l", 0, 0.1938, 0.1738], ["Sc", "8m", 0.308, 0, 0.2587], ["Sc", "8n", 0.3204, 0.2604, 0], ["Co", "4e", 0.1535, 0, 0], ["Co", "4i", 0, 0, 0.3803], ["Rh", "2b", 0, 0.5, 0.5], ["Rh", "2d", 0.5, 0, 0.5]], "relaxed_in": "r²SCAN", "starting_structure": "a calculated one from the Alexandria database"}, "ground_state": {"method": "r²SCAN", "program": "our DFT code", "energy_above_hull_meV_per_atom": 41, "magnetic_order": "antiferromagnetic"}, "notes_on_the_results": {"notes": ["A run for this analysis departs from the ground state's: a moment differs by 0.41 μB. So one of the two isn't converged, or they are in different states. For that reason its figures, which follow, don't count as the crystal's values.", "Bader charges, in e, as each element's mean: Sc +1.16, Co −2.03 and Rh −2.88.", "Where an element's atoms differ, their charges by site are: Sc1 +1.23, Sc2 +1.02, Sc3 +1.21, Co1 −1.99, Co2 −2.07, Rh1 −2.82 and Rh2 −2.93.", "The atoms' regions have mean volumes, in Å³, of: Sc 14.3, Co 24.0 and Rh 35.2."]}, "run_times": {"this_property": ["Our DFT code, r²SCAN single point with Bader charges (36 atoms, 128 k-points, spin-polarised): 4.3 min on 16 vCPUs (AMD EPYC)."]}}